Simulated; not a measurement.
{"step": "PtF6* → PtF5* + F*", "face": "PtSi(011)", "about": "Part of a network of reactions for the thermal atomic layer deposition of PtSi on itself. The slab was cut from the crystal at rev-vdW-DF2's lattice (a = 5.657, b = 3.626, c = 5.967 Å), and is 8.2 Å thick, with its lowest 50% of atoms held and Si outermost. In rev-vdW-DF2 it had the lowest surface energy of 37 endings of 9 low-index faces that aren't polar, each in its smallest cell, at chemical potentials midway between those of the film's equilibria with its two neighbouring solids. In rev-vdW-DF2's tests of this slab with Cl, CO and an adatom, a finer k-mesh than the energies' moved an energy of adsorption by up to 0.02 eV (1.4%), and more held layers by 0.11 eV (9.7%), where the percentages are of those energies' mean size.", "method": "Plane-wave PAW DFT in our DFT code. rev-vdW-DF2 made the structures and vibrations, from starts that learned potentials proposed, and r²SCAN+rVV10, optB88-vdW and RPBE are single points on those structures. optB88-vdW is close kin to rev-vdW-DF2, so their agreement shows little, and RPBE has no dispersion, so it binds large fragments too weakly. A star marks what is adsorbed. Each fragment is alone in its cell on a clean face, where a film that grows is crowded and rough. Energies are electronic, with no zero-point energy unless they say so. The slab is Pt48Si48, with its lowest 48 atoms held, in a cell of 1.58 nm² by 25 Å, with a dipole correction. Its k-mesh is 2×2 shifted for structures and 2×2 shifted for energies, which are extrapolated from a Gaussian smearing of 0.2 eV. Each energy had a search for lower electronic states. rev-vdW-DF2's also tested for a magnet, and the other methods have spin only where it found one. Wavenumbers are with the slab held still, so by the reduced mass the stretch of a bond to one of its atoms is too low, by up to about half where that atom is much the lighter. Reactants and products are each at their lowest found, and apart, from runs that aren't among those timed here. For a metal complex that any cycle doses, a whole silane, H2, O2, O3 and N2O, that is only among the forms in which it lands from the gas. Free molecules and solids were relaxed in rev-vdW-DF2 too, in cells and meshes of their own, and each method has one cutoff for them and the slab. Atoms count as bonded within 1.22 times the sum of their covalent radii plus 0.1 Å, and hollows of different stacking aren't told apart.", "search": "The learned potential PET-MAD began 18 scans and 40 guesses with the bonds half made, and refined the lowest, which it also tried at 24 other places. Another learned potential climbed from 32 copies of the lowest tops. DFT tried 3 of the lowest paths, and a lower one may exist. Moves between sites and conformers are taken to be faster than the step. One calculator jumped between all these structures, which is the likely cause of any warning on its trajectory's energy.", "known_errors": ["Against 15 barriers of small molecules on Ru, Rh, Ir and NiAl, derived from measurements (three are those of functionals that match molecular beams, one of them RPBE), the mean absolute error was 0.41 eV (46% of the mean size) in rev-vdW-DF2, 0.50 (55%) in r²SCAN+rVV10, 0.35 (39%) in optB88-vdW and 0.16 (18%) in RPBE. On average rev-vdW-DF2 put the 7 from the gas 0.56 eV (77%) too low, the 5 splittings on the surface 0.29 eV (31%) too low and the 3 recombinations 0.28 eV (22%) too high. In rev-vdW-DF2, 29 differences between them of over 0.2 eV (0.87 on average) were 58% off, and 86% had the right sign. So rev-vdW-DF2 missed our pass mark (0.2 eV and 25%, with differences under 50% off and 85% right in sign). RPBE met it. Trends between faces are barely tested. No measured case had a halogen, a precursor or a large ligand, or was on Mo or a silicide.", "In all 26 whole reactions that were checked against tabulated enthalpies (of metal halides, carbonyls and RuO₄), all four methods put the way from the gaseous precursor to the film too far uphill, by a mean 1.6 to 1.9 eV a molecule (47% to 57% of the mean size). Their spread doesn't show this error, and how it's shared among the steps is unknown.", "A random 162 steps were searched again on PET-MAD alone, about three times as hard and from another seed. In rev-vdW-DF2 its top was over 0.1 eV lower (about 14% of a typical barrier) in 24, and that much higher in 11. Only 10 of the lower ones were converged saddles that lead to the products, and those were at most 0.5 eV lower.", "As a test of the program alone, VASP made r²SCAN+rVV10 single points on the same structures for 1099 steps of smaller fragments without spin. Its barriers differed from our DFT code's by a mean 0.004 eV (0.6% of their mean size), and by at most 0.03."], "outcome": "The top is a saddle that was converged on DFT's forces, with a negative curvature along its mode. DFT relaxations from its two sides gave the structures before and after it. Those could stop at 0.05 eV/Å, so either may be a shelf and no true minimum.", "top_above_the_reactants_eV": {"rev-vdW-DF2": 0.02, "r²SCAN+rVV10": 0.06, "optB88-vdW": 0.01, "RPBE": -0.01, "range": "0.07 eV, of values near zero (0.05 eV without RPBE)"}, "top_above_the_free_molecule_eV": {"rev-vdW-DF2": -6.39, "r²SCAN+rVV10": -7.18, "optB88-vdW": -6.61, "RPBE": -5.54, "range": "1.64 eV, 26% of their mean size (0.79 eV without RPBE)", "signs": "agree"}, "reaction_energy_eV": {"rev-vdW-DF2": -2.5, "r²SCAN+rVV10": -2.63, "optB88-vdW": -2.47, "RPBE": -2.3, "range": "0.33 eV, 13% of their mean size (0.16 eV without RPBE)", "signs": "agree"}, "rates": {"about": "By transition-state theory, at kT/h over the highest in free energy of the top and the two sides, with no tunnelling, diffusion or count of equivalent paths. Where two fragments meet, a constant is per site, and is to be multiplied by both coverages. The adsorbate's atoms vibrate harmonically on a rigid slab, with imaginary modes and those under 50 cm⁻¹ raised to that, which understates the entropy of what is loosely bound.", "°C": [200, 300, 400], "forward": {"rev-vdW-DF2_zero_point_change_to_the_top_eV": -0.02, "rev-vdW-DF2_prefactor_over_the_top_at_300_°C_per_s": "7.7e+12", "log10_rate_constant_per_s": {"rev-vdW-DF2": [12.8, 12.8, 12.9], "r²SCAN+rVV10": [12.4, 12.5, 12.6], "optB88-vdW": [13.0, 13.0, 13.0], "RPBE": [13.0, 13.1, 13.1], "range": [0.6, 0.6, 0.5], "range_without_RPBE": [0.6, 0.5, 0.4]}}, "backward": {"rev-vdW-DF2_zero_point_change_to_the_top_eV": 0.0, "rev-vdW-DF2_prefactor_over_the_top_at_300_°C_per_s": "2.3e+12", "log10_rate_constant_per_s": {"rev-vdW-DF2": [-14.5, -9.8, -6.5], "r²SCAN+rVV10": [-16.3, -11.3, -7.8], "optB88-vdW": [-14.0, -9.4, -6.2], "RPBE": [-12.2, -7.8, -4.8], "range": [4.1, 3.5, 3.0], "range_without_RPBE": [2.3, 1.9, 1.6]}}, "from_the_gas": {"about": "Of an ideal gas that is trapped at every collision, and then either leaves or takes this step, on 15 sites a nm².", "collisions_per_site_and_s_at_10_Pa": [4600.0, 4200.0, 3900.0], "log10_chance_per_collision": {"rev-vdW-DF2": [0.0, 0.0, 0.0], "r²SCAN+rVV10": [0.0, 0.0, 0.0], "optB88-vdW": [0.0, 0.0, 0.0], "RPBE": [0.0, 0.0, 0.0], "range": [0.0, 0.0, 0.0], "range_without_RPBE": [0.0, 0.0, 0.0]}}}, "in_rev-vdW-DF2": {"apart": {"PtF6*": "F to 1 Si (×2)", "PtF5*": "Pt to 1 Pt; F to 1 Si (×2)", "F*": "F to 1 Si"}, "along_the_path": {"before": {"eV_against_the_top_on_the_structures_mesh": -0.01, "parting_Pt1–F7_Å": 2.23, "bonded": "F to 1 Si (×2)"}, "top": {"eV_against_the_top_on_the_structures_mesh": 0.0, "parting_Pt1–F7_Å": 2.37, "bonded": "F to 1 Si (×2)"}, "after": {"eV_against_the_top_on_the_structures_mesh": -8.38, "parting_Pt1–F7_Å": 5.12, "bonded": "Pt to 1 Pt and 1 Si; F to 1 Si (×5)"}}, "at_the_top": {"bonds_to_the_slab_Å": {"F3–Si(s)": [1.66], "F7–Si(s)": [1.65]}, "own_bonds_Å": {"Pt1–F2": 1.91, "Pt1–F3": 2.32, "Pt1–F4": 1.91, "Pt1–F5": 1.92, "Pt1–F6": 2.01, "Pt1–F7": 2.37}, "bader_charge_e": -2.03, "bader_charges_e": {"Pt1": 1.7, "F2": -0.53, "F3": -0.81, "F4": -0.48, "F5": -0.47, "F6": -0.61, "F7": -0.82}, "work_function_eV": {"clean": 5.07, "with_it": 6.45}, "moment_of_the_cell_μB": 0.29, "largest_move_of_a_slab_atom_Å": 0.13, "wavenumbers_cm-1": "89i 27 34 60 62 102 106 140 156 171 186 191 217 224 247 477 513 532 558 564 605", "structure_Å": "Pt1 0.00 0.00 2.62; F2 -0.95 1.06 3.90; F3 0.63 1.94 1.52; F4 -0.59 -1.66 3.36; F5 1.73 0.33 3.37; F6 0.94 -1.03 1.17; F7 -2.08 -0.32 1.52; Si(s) 0.46 2.15 -0.12; Si(s) -2.05 -0.44 -0.13"}}, "notes": ["PtF6* is taken as it lands from the gas, with no full bond from its Pt to the slab. A form with one may be much lower, and may be the one in which it lands on another face.", "Past the top further bonds part, to give PtF2* + 4 F*, so the path doesn't end at the equation's products, and any backward rate follows only from detailed balance."], "doubts": ["Some of these results are doubtful; see the notes after them."], "notes_on_the_results": {"doubts": ["On PET-MAD the molecule broke as it landed in 42 of 112 tries, so it probably also has a faster way to split than this one."]}, "run_times": ["a search for a fragment's poses with the learned potential PET-MAD (103 atoms): 960 s on 16 vCPUs (AMD EPYC).", "a search for a step's saddles with the learned potential PET-MAD (103 atoms): 2,039 s on 16 vCPUs (Intel Xeon).", "rev-vdW-DF2 search for a saddle and its ends in our DFT code, with the learned potential PET-MAD choosing the steps (103 atoms): 18,626 s on 16 vCPUs (Intel Xeon).", "rev-vdW-DF2 relaxation of a slab in our DFT code (96 atoms): 43 s on 16 vCPUs (AMD EPYC).", "rev-vdW-DF2 single point on a slab in our DFT code, with a search for lower electronic states, 3 runs (96 to 103 atoms): 25 to 339 s each on 16 vCPUs (AMD EPYC, Intel Xeon).", "r²SCAN+rVV10 single point on a slab in our DFT code, with a search for lower electronic states, 2 runs (96 to 103 atoms): 137 to 417 s each on 16 vCPUs (AMD EPYC, Intel Xeon).", "optB88-vdW single point on a slab in our DFT code, with a search for lower electronic states, 2 runs (96 to 103 atoms): 42 to 229 s each on 16 vCPUs (AMD EPYC).", "RPBE single point on a slab in our DFT code, with a search for lower electronic states, 2 runs (96 to 103 atoms): 25 to 165 s each on 16 vCPUs (AMD EPYC).", "searches for saddles and their ends with a learned potential, and not DFT (103 atoms): 36 s on one shared H100.", "rev-vdW-DF2 force constants of an adsorbate by finite differences in our DFT code, 2 runs (103 atoms): 647 to 1,987 s each on 16 vCPUs (AMD EPYC, Intel Xeon)."]}